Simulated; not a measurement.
{"step": "H in the O vacancy → the vacancy + H on a nearby anion, in a cell of charge +1", "site": "a vacancy of O", "place": "2.2 Å into the amorphous InGaZn₄O₇ from interface 1, amorphous InGaZn₄O₇ under amorphous Al₂O₃", "stack": "amorphous Al₂O₃ on amorphous InGaZn₄O₇", "series": ["the reactions of one O vacancy (at O123, a vacancy of O) in a stack of amorphous Al₂O₃ on amorphous InGaZn₄O₇, by the reagent", "the step H in the O vacancy → the vacancy + H on a nearby anion, in a cell of charge +1, at the O vacancy of amorphous InGaZn₄O₇ in a stack of amorphous Al₂O₃ on amorphous InGaZn₄O₇, by its depth at interface 1, amorphous InGaZn₄O₇ under amorphous Al₂O₃"], "model": "The clean cell has 273 atoms and is 11.0 × 11.0 Å in the plane. It repeats 14 Å of amorphous InGaZn₄O₇ and 11 Å of amorphous Al₂O₃, with no vacuum. The periodic stack has 14 Å of amorphous InGaZn₄O₇ and 11 Å of amorphous Al₂O₃, with two abrupt interfaces and no hydrogen. Both glasses were melted and quenched together, with walls to keep their cations from mixing, on the learned potential NEP89, and then annealed on the learned potential PET-MAD, while a restraint kept the layers from polarising along the normal. This one was chosen from 10 that r²SCAN relaxed, by their energies, gaps, built-in fields and odd coordinations. r²SCAN aged it by keeping whichever of 490 local disturbances lowered it, and relaxed its atoms and its period at a fixed area. The disorder of so small a cell leaves a built-in field of about 0.6 V/nm in the amorphous Al₂O₃, in r²SCAN. It is one model of many possible local structures.", "method": "Plane-wave PAW DFT in our DFT code, with waves that fade out about a cutoff of 510 eV and end at 561, the one k-point (¼, ¼, ¼) and 0.01 eV of Gaussian smearing. A model of springs sketched routes for this step, with its possible partners and the sides from which they meet. A learned potential followed those, and proposed 4 routes. The meta-GGA r²SCAN took a single point at each one's top, and relaxed the ends of each, with all atoms free in a fixed lattice. It ran a climbing-image nudged elastic band of five inner images on 2 of them, and the one with about the lowest top is given, with a preference for the named bonds and for low ends. The screened hybrid HSE06 then relaxed that route's ends and band again. The values in the double range-separated hybrid HISS are single points on HSE06's structures. A charge's periodic images are removed by this study's own solution of Komsa and Pasquarello's model for layered dielectrics. A band edge is the bulk's in the same functional, lined up by the potential in its layer. Every functional's start, top and end were solved with a search for lower electronic states. This is one step at one site of one model, and another mechanism can be lower. The energies have no vibrations, tunnelling or temperature.", "known_errors": "Against 10 measured activation energies of H₂'s reaction with dangling bonds and of the H's loss, with zero-point terms, HSE06 was 0.35 eV off on average (16% of their size). That missed our marks, but beat predicting no change between like cases. The others' mean misses were: HISS 0.36 eV (17%), r²SCAN 0.39 eV (18%). At the Si and Ge of a channel, its barriers counted from H₂ in the gas were on average 0.33 eV too low (21%), and its energies to free an H atom 0.48 eV too high (18%). Some of the measured barriers count from H₂ dissolved in the oxide, which could move that first error by 0.1 eV (6%) either way. Those are all in Si, SiGe, SiC or SiO₂, and no other material's, passivant's or step's energy was checked. In 162 cases drawn at random, a wider search from another seed found a top over 0.1 eV lower in r²SCAN for 11, by up to 1.05 eV (65% of its barrier). In 124 cases, VASP's r²SCAN barrier on the same structures differed by 0.01 eV on average (0.9%).", "notes": ["The two paths differ in whether Zn28–Zn52 changes, so some of the functionals' spread may come from that."], "conventions": "The reaction energy is the end's less the start's. Each is this route's own local minimum, with the reactants or the products side by side, and their lowest form can lie well under it. Atoms keep their numbers in the clean stack, but for added ones and the site's own H, which follow those, and z runs across the layers. Each near atom is given in one periodic image, so a bond may cross the cell's edge. An IAO charge is an atom's charge in our DFT code's intrinsic atomic orbitals. This thin cell's gap is wider than the bulk's, so it can hold a carrier on atoms that it would leave in a thick layer.", "bonds_in_HSE06": {"broken": ["In13–O112", "Zn28–H274", "Zn53–H274", "Zn61–O116"], "formed": ["Zn52–Zn61", "O112–H274"]}, "barrier_eV": {"HSE06": 1.58, "HISS": 1.88, "r²SCAN": 1.52}, "reverse_barrier_eV": {"HSE06": 1.62, "HISS": 1.64, "r²SCAN": 1.57}, "reaction_energy_eV": {"HSE06": -0.04, "HISS": 0.23, "r²SCAN": -0.05}, "agreement_of_the_functionals": {"spread_of_the_barrier": "0.36 eV, or 23% of HSE06's barrier", "all_give_the_reaction_energy_one_sign": false}, "paths": {"HSE06": {"distance_along_it_angstrom": [0.0, 0.68, 1.52, 2.33, 3.08, 3.76, 4.45], "uncorrected_energy_eV": [0.0, 0.29, 1.58, 0.77, 0.57, 0.49, -0.01], "lengths_angstrom": {"In13–O112": [2.19, 2.18, 2.18, 2.21, 2.31, 2.9, 2.97], "Zn28–H274": [1.82, 1.75, 2.08, 2.56, 2.97, 3.15, 3.15], "Zn52–Zn61": [3.59, 3.56, 3.34, 2.9, 2.79, 2.8, 2.85], "Zn52–H274": [2.46, 2.25, 2.03, 2.29, 2.69, 2.87, 3.26], "Zn53–H274": [1.74, 1.75, 2.13, 2.61, 2.94, 3.1, 3.1], "Zn61–O116": [2.27, 2.24, 2.29, 2.45, 2.56, 2.59, 2.62], "O112–H274": [4.22, 3.66, 3.22, 2.74, 2.1, 1.4, 0.98], "O259–H274": [2.72, 2.24, 1.34, 0.97, 0.98, 1.09, 1.7]}}, "r²SCAN": {"distance_along_it_angstrom": [0.0, 0.79, 1.53, 2.25, 3.01, 3.72, 4.36], "uncorrected_energy_eV": [0.0, 0.42, 1.51, 0.8, 0.53, 0.43, -0.03], "lengths_angstrom": {"In13–O112": [2.2, 2.2, 2.2, 2.22, 2.32, 2.84, 2.92], "Zn28–Zn52": [3.36, 3.16, 3.05, 2.9, 2.79, 2.77, 2.79], "Zn28–H274": [1.81, 1.73, 2.02, 2.45, 2.91, 3.13, 3.14], "Zn52–Zn61": [3.53, 3.47, 3.26, 2.87, 2.74, 2.75, 2.77], "Zn52–H274": [2.4, 2.13, 2.0, 2.25, 2.65, 2.91, 3.26], "Zn53–H274": [1.72, 1.78, 2.13, 2.56, 2.9, 3.11, 3.11], "Zn61–O116": [2.29, 2.25, 2.31, 2.45, 2.58, 2.62, 2.66], "O112–H274": [4.21, 3.58, 3.18, 2.75, 2.11, 1.37, 0.99], "O259–H274": [2.72, 2.14, 1.35, 0.98, 0.98, 1.12, 1.7]}}}, "hydrogen's_vibrations_in_r²SCAN": {"moving_atoms_with_all_others_held": ["H274"], "harmonic_modes_per_cm": {"start": [685, 823, 1236], "top": ["1347i", 898, 970], "end": [884, 1125, 3139]}, "zero_point_energy_to_add_eV": {"barrier": {"H": -0.054, "D": -0.038}, "reverse_barrier": {"H": -0.203, "D": -0.144}, "reaction_energy": {"H": 0.149, "D": 0.105}}}, "rates": {"about": "Estimates as (kT/h) exp(−barrier/kT), with any zero-point term above, and with no entropy or tunnelling. They are for atoms that already lie as at that end, so the supply of a reactant isn't in them. A barrier under 0.15 eV has none, nor has a path with no top between its ends, or an end that is held or that lies over a dip. The isotope ratio is from the harmonic partition functions of the modes above. An error of 0.1 eV is a factor of 18 at 125 °C, and of 6 at 400 °C.", "forward at 125 °C": {"log10_per_second": {"HSE06": -6.4, "HISS": -10.2, "r²SCAN": -5.6}, "spread_in_decades": 4.6, "rate_over_that_with_D_for_every_moving_H": 1.7}, "forward at 400 °C": {"log10_per_second": {"HSE06": 1.7, "HISS": -0.5, "r²SCAN": 2.2}, "spread_in_decades": 2.7, "rate_over_that_with_D_for_every_moving_H": 1.5}, "reverse at 125 °C": {"log10_per_second": {"HSE06": -5.0, "HISS": -5.3, "r²SCAN": -4.4}, "spread_in_decades": 0.9, "rate_over_that_with_D_for_every_moving_H": 5.6}, "reverse at 400 °C": {"log10_per_second": {"HSE06": 2.5, "HISS": 2.4, "r²SCAN": 2.9}, "spread_in_decades": 0.5, "rate_over_that_with_D_for_every_moving_H": 2.8}}, "electrons_in_HSE06": {"gap of amorphous InGaZn₄O₇, eV": 2.47, "start": {"iao_charges": {"H274": -0.6, "Zn52": 1.49, "Zn53": 1.45, "Zn61": 1.5, "Zn28": 1.43, "O259": -0.95}, "localised orbitals over the valence edge of amorphous InGaZn₄O₇": [{"eV": 4.28, "spin": "both", "filling": 0.0, "largest_shares": {"Zn52": 0.13, "H274": 0.07, "Zn61": 0.04, "Zn53": 0.03}}]}, "top": {"iao_charges": {"H274": -0.13, "Zn52": 1.42, "Zn53": 1.28, "Zn61": 1.47, "Zn28": 1.24, "O259": -0.91}, "localised orbitals over the valence edge of amorphous InGaZn₄O₇": [{"eV": 0.3, "spin": "both", "filling": 1.0, "largest_shares": {"H274": 0.19, "O259": 0.13, "Zn53": 0.1, "Zn28": 0.1}}, {"eV": 3.91, "spin": "both", "filling": 0.0, "largest_shares": {"Zn52": 0.17, "H274": 0.05, "Zn61": 0.05, "Zn53": 0.04}}]}, "end": {"iao_charges": {"H274": 0.35, "Zn52": 1.13, "Zn53": 1.17, "Zn61": 1.34, "Zn28": 1.18, "O259": -0.95}, "localised orbitals over the valence edge of amorphous InGaZn₄O₇": [{"eV": 0.59, "spin": "both", "filling": 1.0, "largest_shares": {"Zn52": 0.16, "Zn53": 0.15, "Zn28": 0.13, "O122": 0.1}}, {"eV": 4.18, "spin": "both", "filling": 0.0, "largest_shares": {"Zn53": 0.11, "Zn52": 0.09, "Zn28": 0.05, "Zn61": 0.05}}]}}, "ends_in_HSE06": {"start": [{"atom": "H274", "bonds_angstrom": {"Zn53": 1.736, "Zn28": 1.818}, "bond_angles_degrees": [115.2]}, {"atom": "Zn52", "bonds_angstrom": {"O118": 1.891, "O259": 1.921, "O215": 1.937}, "bond_angles_degrees": [102.6, 102.6, 137.9]}, {"atom": "Zn53", "bonds_angstrom": {"H274": 1.736, "O143": 1.958, "O78": 2.048, "O119": 2.054}, "bond_angles_degrees": [102.2, 108.8, 109.0, 109.7, 110.8, 115.9]}, {"atom": "Zn61", "bonds_angstrom": {"O122": 1.906, "O239": 1.959, "O245": 1.962, "O116": 2.272}, "bond_angles_degrees": [77.9, 80.6, 105.6, 119.1, 119.3, 121.2]}, {"atom": "Zn28", "bonds_angstrom": {"H274": 1.818, "O103": 1.919, "O122": 1.921, "O219": 2.014}, "bond_angles_degrees": [87.8, 96.0, 108.0, 114.3, 120.6, 129.6]}, {"atom": "O259", "bonds_angstrom": {"Ga3": 1.88, "Ga5": 1.887, "Zn52": 1.921}, "bond_angles_degrees": [98.3, 120.1, 121.9]}], "end": [{"atom": "H274", "bonds_angstrom": {"O112": 0.982}}, {"atom": "Zn52", "bonds_angstrom": {"O215": 2.038, "O259": 2.038, "O118": 2.051, "Zn61": 2.846}, "bond_angles_degrees": [89.2, 92.8, 93.8, 115.0, 118.0, 138.6]}, {"atom": "Zn53", "bonds_angstrom": {"O143": 1.976, "O78": 2.071, "O119": 2.198, "Zn28": 2.802}, "bond_angles_degrees": [84.5, 96.6, 100.6, 108.4, 119.7, 130.9]}, {"atom": "Zn61", "bonds_angstrom": {"O245": 1.961, "O122": 1.987, "O239": 1.994, "Zn52": 2.846}, "bond_angles_degrees": [82.1, 109.2, 111.8, 113.0, 116.5, 119.0]}, {"atom": "Zn28", "bonds_angstrom": {"O122": 1.95, "O103": 1.992, "O219": 2.027, "Zn53": 2.802}, "bond_angles_degrees": [84.2, 99.9, 103.3, 112.5, 121.6, 134.9]}, {"atom": "O259", "bonds_angstrom": {"Ga3": 1.874, "Ga5": 1.902, "Zn52": 2.038}, "bond_angles_degrees": [107.3, 118.2, 121.4]}]}, "near_atoms_in_HSE06_angstrom": {"start": {"H274": [-0.85, 0.98, 0.44], "O259": [0.93, -1.07, 0.21], "Zn52": [1.09, 0.12, 1.7], "Zn28": [-0.19, 2.16, -0.77], "Zn53": [-2.23, 0.07, -0.09], "Ga5": [-0.27, -2.53, 0.21], "O143": [-1.97, -1.83, 0.3], "O219": [1.82, 2.05, -0.71], "Zn64": [1.63, 0.57, -2.38], "Ga3": [2.77, -1.36, -0.1], "O103": [-0.09, 1.7, -2.63], "O112": [0.57, -1.01, -3.0], "O215": [0.55, -0.99, 3.19], "Zn51": [-1.0, 0.07, -3.25], "O88": [3.11, -0.57, -1.83], "O118": [2.4, 1.24, 2.47], "Zn61": [-0.89, 3.12, 1.87], "O122": [-0.91, 3.73, 0.07], "O74": [0.02, -3.6, -1.24], "Zn46": [1.32, -2.69, -2.42], "O248": [-0.04, -3.38, 1.95], "Zn45": [3.33, 1.94, 0.54], "O77": [2.79, -2.38, 1.72], "O102": [3.92, -0.1, 0.69], "Ga4": [1.47, -2.68, 2.96], "O140": [2.87, -3.0, -1.1], "O245": [-2.57, 2.49, 2.69], "In13": [0.79, -1.82, -5.02], "O116": [-1.39, 4.94, 3.14]}, "top, those over 0.1 Å from the start": {"H274": [0.0, 0.0, 0.0], "O259": [0.84, -1.02, 0.2], "Zn52": [0.94, 0.29, 1.77], "Zn28": [-0.17, 1.96, -0.66], "Zn53": [-2.13, 0.09, -0.09]}, "end, those over 0.1 Å from the start": {"H274": [0.42, -0.94, -1.44], "Zn52": [0.65, 0.35, 1.54], "Zn28": [-0.14, 2.05, -0.63], "Zn53": [-2.06, 0.13, 0.08], "Ga5": [-0.25, -2.64, 0.25], "Zn64": [1.75, 0.74, -2.31], "O112": [0.46, -1.01, -2.42], "O215": [0.52, -0.93, 3.12], "O118": [2.32, 1.19, 2.39], "Zn61": [-0.86, 2.75, 1.81], "Zn46": [1.34, -2.83, -2.47], "Ga4": [1.47, -2.57, 2.94], "In13": [0.87, -1.96, -5.2]}}, "other_routes_in_r²SCAN": ["Its top lies 0.05 eV over the given one's."], "in_a_second_code_eV": {"about": "r²SCAN single points on the same structures, over the start and uncorrected.", "VASP 6.6.1": {"top": 1.49, "end": -0.07}, "our DFT code": {"top": 1.51, "end": -0.03}}, "run_times": ["r²SCAN relaxation in our DFT code (273 atoms): 41 s on 16 vCPUs (AMD EPYC).", "r²SCAN single point with a search for lower states in our DFT code, 4 runs (273 atoms): 156 to 259 s each on 16 vCPUs (AMD EPYC).", "searches for saddles and their ends with a learned potential, and not DFT (273 atoms): 37 s on one shared H100.", "r²SCAN single point in our DFT code, 4 runs (273 atoms): 65 to 72 s each on 16 vCPUs (AMD EPYC).", "r²SCAN relaxation of a reaction's end in our DFT code, 8 runs (273 atoms): 105 to 279 s each on 16 vCPUs (AMD EPYC, Intel Xeon).", "r²SCAN elastic band in our DFT code, 2 runs (273 atoms): 930 to 1,033 s each on 16 vCPUs (AMD EPYC, Intel Xeon).", "HSE06 relaxation in our DFT code (273 atoms): 400 s on 16 vCPUs (AMD EPYC).", "HSE06 single point with a search for lower states in our DFT code (273 atoms): 607 s on 32 vCPUs (AMD EPYC).", "HSE06 relaxation of a reaction's end in our DFT code (273 atoms): 16 s on one H100.", "HSE06 relaxation of a reaction's end in our DFT code (273 atoms): 16 s on one H200.", "HSE06 elastic band in our DFT code (273 atoms): 90 s on one H200.", "HSE06 single point with a search for lower states in our DFT code, 3 runs (273 atoms): 37 to 44 s each on one H200.", "HISS single point with a search for lower states in our DFT code, 3 runs (273 atoms): 52 to 67 s each on one H200.", "HISS single point with a search for lower states in our DFT code (273 atoms): 625 s on 32 vCPUs (AMD EPYC).", "r²SCAN displacements of hydrogen in our DFT code, 3 runs (273 atoms): 215 to 260 s each on 16 vCPUs (AMD EPYC)."]}